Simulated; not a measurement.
{"formula": "EuB4O7", "space_group": "Pmn2_1", "property": "spontaneous polarisation and its reversal", "method": {"name": "r²SCAN, by the Berry phase along a path from a relaxed non-polar structure, at 0 K", "program": "The DFT code, with our own scripts for that structure, the path, the branch and the barrier", "known_error": "No measurement tests this route's polarisation, but those of 22 ferroelectric phases were typically 28% from the measured ones in our tests."}, "notes": ["The polarisation by this route is the change from the reference, a non-polar structure halfway to the reversed crystal, on the one branch that the Berry phase follows over 11 points of a path from there to the crystal, which are interpolated and not relaxed. It is the charge that this route carries, and one that moves other atoms, or turns whole molecules, can give another size or the opposite sign.", "The reference was relaxed with its symmetry held, and is given with its own axes, origin and order of sites.", "The reference is the top of the path. Another route could be easier.", "The ideal field comes from the path's steepest slope of the energy against the polarisation, with the whole crystal turning over at once. Real crystals switch at far lower fields, by moving the walls between domains, if they don't break down first.", "Of four far references that were found, DFT was given only the nearest two.", "References were sought only in the crystal's primitive cell. An antipolar order that needs a larger cell wasn't tried, and could lie far lower, even below the crystal.", "The remaining notes are on the crystal's structure and ground state.", "r²SCAN can make the volume of a compound of divalent Eu 5% too small.", "r²SCAN puts europium's filled 4f states too high, so the real gap may be much wider than r²SCAN's.", "r²SCAN can choose the wrong magnetic order, or give one to a crystal that really has none."], "caution": "Some of these results are doubtful; see the notes after them.", "structure": {"cell": {"a": 10.723, "b": 4.43, "c": 4.237}, "sites": [["Eu", "2a", 0, 0.2101, 0], ["B", "4b", 0.1216, 0.6739, 0.4721], ["B", "4b", 0.2489, 0.822, 0.9969], ["O", "2a", 0, 0.7723, 0.5786], ["O", "4b", 0.1355, 0.7264, 0.1361], ["O", "4b", 0.1415, 0.3572, 0.544], ["O", "4b", 0.2222, 0.8681, 0.64]], "relaxed_in": "r²SCAN", "starting_structure": "a measured one from the Crystallography Open Database"}, "values": {"spontaneous_polarisation_μC_per_cm2": null, "switching_barrier_upper_bound_meV_per_atom": 454, "polar_well_depth_upper_bound_meV_per_atom": null, "ideal_switching_field_upper_bound_MV_per_cm": 140, "polarisation_by_this_route_μC_per_cm2": 111, "its_components_along_the_axes_μC_per_cm2": {"c": -111}, "quanta_between_branches_μC_per_cm2": {"c": 33.7}, "shifts_along_the_polarisation_Å": {"Eu": 0.44, "B1": 0.55, "B2": 0.45, "O1": 0.1, "O2": -0.14, "O3": 0.25, "O4": -0.16}, "reference_band_gap_eV": 0.45, "reference_energy_above_the_crystal_meV_per_atom": 454, "reference_structure": {"space_group": "Pmmm", "cell": {"a": 4.713, "b": 5.286, "c": 10.642}, "sites": [["Eu", "1a", 0, 0, 0], ["Eu", "1h", 0.5, 0.5, 0.5], ["B", "2q", 0, 0, 0.3767], ["B", "2r", 0, 0.5, 0.258], ["B", "2s", 0.5, 0, 0.2475], ["B", "2t", 0.5, 0.5, 0.1274], ["O", "1c", 0, 0, 0.5], ["O", "1f", 0.5, 0.5, 0], ["O", "2q", 0, 0, 0.2596], ["O", "2r", 0, 0.5, 0.3814], ["O", "2s", 0.5, 0, 0.1284], ["O", "2s", 0.5, 0, 0.3673], ["O", "4x", 0.2461, 0.5, 0.186]]}}, "ground_state": {"method": "r²SCAN", "program": "dft", "energy_above_hull_meV_per_atom": 0, "magnetic_order": "ferromagnetic", "kind_of_order_is_decided_in_this_method": false}, "notes_on_the_results": {"notes": ["The polarisation is given as this route's and not as the crystal's, since the route breaks covalent bonds of B and O, and so doesn't show that a field could reverse the crystal.", "The shifts of the crystal's sites run from the reference to the crystal, and are measured from the mean of the O atoms. The largest shift in any direction is 0.86 Å, of B.", "The path has a gap at every point that was calculated.", "Another reference, in space group I4/mmm, lies 590 meV per atom above the crystal. Its unrelaxed path's barrier is 590 meV per atom. It gives the same polarisation.", "Another reference, in space group Pmmn, lies 102 meV per atom above the crystal. It gives no polarisation, since the electrons' state and its Berry phase couldn't be followed smoothly to it.", "Another reference, in space group Pmmn, lies 166 meV per atom above the crystal. It gives no polarisation, since the electrons' state and its Berry phase couldn't be followed smoothly to it.", "The lowest reference did relax, but we give no depth for the polar well where a calculation on its route failed or is in doubt.", "The search went on to far references, which take a large shear, or a shift of over 1.2 Å for some atom or 0.56 Å as a root mean square, but any that DFT was given couldn't be relaxed, or changed too far as it relaxed.", "The remaining notes are on the crystal's structure and ground state.", "Going by its formulas, the lowest mixture of competing phases holds more trivalent Eu than the crystal does. r²SCAN binds that ion too weakly, and so puts the crystal too low against that mixture.", "The magnetic order is undecided, since the lowest states are too close to rank with confidence.", "The gap depends on the order: in r²SCAN and on the same k-points, another state, with opposed spins and no net moment, has a gap that is 0.21 eV wider."]}, "run_times": {"this_property": ["r²SCAN relaxation, 15 runs (24 atoms, spin-polarised): from 8 s (64 k-points, 2 steps) to 2.4 min (48 k-points, 29 steps) on 16 vCPUs, summing to 8.3 min.", "r²SCAN single point, 3 runs (24 atoms, spin-polarised): from 10 s (150 k-points) to 42 s (400 k-points) on 16 vCPUs, summing to 80 s.", "r²SCAN single point (12 atoms, 288 k-points, spin-polarised): 15 s on 4 vCPUs (AMD EPYC).", "r²SCAN single point with band energies, 7 runs (spin-polarised): from 8 s (12 atoms, 288 k-points, bands at 99 k-points) to 46 s (24 atoms, 168 k-points, bands at 120 k-points) on 16 vCPUs, summing to 2.7 min.", "r²SCAN single point with band energies (12 atoms, 288 k-points, bands at 14 k-points, spin-polarised): 16 s on 4 vCPUs (Intel Xeon).", "r²SCAN single point with Berry-phase polarisation, 52 runs (24 atoms, 147 k-points, spin-polarised): 11 to 49 s each on 16 vCPUs, summing to 19 min.", "The learned potential PET-OMat, screening of polarisation-switching paths (24 atoms, 4 paths): 49 s on 4 vCPUs (AMD EPYC).", "Together these used 8.5 vCPU-hours."]}}